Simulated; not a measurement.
{"title": "A matched pair for the selective deposition of Mo: MoF₆, with BuPO₃H₂ as the inhibitor, on Mo(110) and on Al₂O₃", "precursor": "MoF₆ [molybdenum hexafluoride]", "inhibitor": "BuPO₃H₂ [butylphosphonic acid]", "co-reactant": "H₂ [hydrogen]", "series": ["Selective deposition: MoF₆ [molybdenum hexafluoride], after each inhibitor, on two surfaces. The first is bare Mo(110), and the second is amorphous Al₂O₃ with 7.2 OH per nm²"], "method": "Plane-wave PAW DFT, on periodic slabs. Learned potentials quenched any glass and proposed the poses and paths, and r²SCAN+rVV10 refined the lowest, so it gives the structures, bond lengths and charges. The other functionals' energies are single points on those structures, with hybrids only where the slab has a gap. A lower pose or path may exist, and only a few sorts of first reaction were searched. On a layer those were up to three sorts at what is left of the surface, and one attack on the inhibitor.", "known_errors": "Such calculations failed our test of whether they predict a measured selectivity. A kinetic rule, which we fixed beforehand, turned their energies into a call of growth on one surface, on the other, or with no selectivity. It was right for 22 of 50 published cases (44%), where always saying “no selectivity” is right for 25. Of the 25 selective cases it got 6 and had 3 backwards, and it called 9 of the other 25 selective. Where all the functionals agreed it was right for 19 of 38. On 24 further cases it got 11, as does that same guess. This tests the slabs, the energies and that rule together, and says nothing of any one energy's accuracy. The simpler comparisons of rates that are given here weren't tested themselves, and neither they nor the methods' agreement should be read as a forecast of whether or where a film grows. Each surface is one small, ideal patch, which is taken to stay as it is. A rate is that of the most reactive site that was found, however scarce, so a face with few such sites can seem as reactive as one with many. Steps, grain boundaries, dirt, later reactions, the precursor's decomposition in the gas and the growth of nuclei are left out, so a ratio of first steps' rates isn't a film's selectivity. This method's transition states missed our check against measurements: r²SCAN+rVV10 put 18 of 19, mostly of small molecules on silicon and metals, lower against the gas than experiments do, and was off by 0.38 eV on average (76% of their mean size, or 3.7 decades in a rate at 250 °C), and rev-vdW-DF2 by 0.30 eV (59%). A second check judged r²SCAN+rVV10's mean errors by pass marks that we fixed beforehand. Its measurements are mostly of small molecules, and its desorptions mostly of weakly bound ones, near 200 K. The 55 free-energy barriers to desorption from metals were 22% off, mostly too high, which passes, but is no better than guessing one value for all (rev-vdW-DF2 was 30% off, mostly too low, and misses). Without Au and Ag r²SCAN+rVV10's error is 32%, which would miss. The 31 on bare oxides and graphite were 18% off, which passes (rev-vdW-DF2 was 29% off, and misses). The 20 prefactors of desorption were 1.5 decades off, mostly too high, which only just passes, but is no better than guessing one value for all. The 16 free-energy barriers to a first reaction on metals were 26% off, mostly too low, which misses (rev-vdW-DF2 was 26% off, mostly too low, and misses). The 14 free-energy barriers to a layer's decomposition on metals were 51% off, mostly too high, which misses, and is no better than guessing one value for all (rev-vdW-DF2 was 50% off, and misses). The worst was four times too high, in a perfect layer that left its fragments no free site, and 3 more layers gave no value. The 10 chances that a precursor reacts at a collision were 4.2 decades off, too high in 8, which misses, and is no better than guessing one value for all (rev-vdW-DF2 was 4.0 decades off, too high in 8, and misses). About half of those references are our estimates from the dose that saturates a face, whereas the calculation is for its best site. The 12 chances that H₂ or CH₄ reacts at a collision with a metal were 1.6 decades off, too high in 12, which passes (rev-vdW-DF2 was 1.0 decades off, too high in 10, and passes). The 43 full layers' densities were 27% off, which misses. On metals the outcome was right for 42 of 43 molecules that react on heating, and 18 of 27 that leave whole, which misses. Another 5 of its slowest cases hadn't ended. No rate was checked for a precursor of Mo, Ru or Hf, on a native oxide, or for any precursor on a layer. The Al₂O₃ slab isn't in its lowest form. The values here count from the slab as it was prepared, unless they say otherwise.", "definitions": "Energies are electronic ones, in eV, with no zero-point term. A binding energy, a top and a reaction energy count from the surface and the molecule apart, and are negative where they lie lower. A reaction's top is its highest saddle, or what stands in for one, and its products may lie higher still. Its barrier is that top above the whole molecule's bound state, as it's given. No barrier was searched between that state and the gas or a path's start, so the desorption barrier is taken as the binding's size. A reaction's values are those of the site where its path was followed, and its product may lie lower at another. A table of the fastest reaction's rates takes each method's own fastest at each temperature. But on a layer each reaction's way in from the gas was followed too, and gives the top where it's the harder step. A layer's loss counts from the intact layer, with any co-reactant apart. It's that of one of the better-held molecules, so a weaker one may go sooner, and the last ones later. A method that has no value for it is given r²SCAN+rVV10's in the fates. Those and the uptakes are a freshly dosed layer's, before any co-reactant. A star marks what is bound to the surface, and ·H a molecule or ligand that has taken up a hydrogen.", "rates": {"about": "Rates are by transition-state theory, from each named method's energies on r²SCAN+rVV10's structures, with a value for each temperature. The spread is the range of the methods' logarithms. rev-vdW-DF2 and optB88-vdW are close kin, so their agreement shows little. Gases are ideal, with their translation, rigid rotation, symmetry number and spin. Calculated vibrations are r²SCAN+rVV10's harmonic ones, of the whole molecule and of the surface's light atoms that it engages. A small imaginary one counts as real, and any under 50 cm⁻¹ is raised to that. Vibrations from the clean face are r²SCAN+rVV10's harmonic ones for the same sort of state without the inhibitor, so they leave out any entropy that crowding takes. Estimated vibrations come from a rule of ours, which turns a gas's rigid motions into soft vibrations and is fitted to calculated ones, so their prefactors are only typical ones. On 919 calculated states, most of them outside that fit, it misses the free energy's thermal part by 12% on average (about 13-fold in a rate at 280 °C), and by far more with bulky ligands, so it's shifted to match a like calculated state where there is one. Every site is taken to cover 0.2 nm², to match the calculated one, to ignore its neighbours and to trap each molecule that strikes it while it's empty. Desorption follows from that by detailed balance. “At once” marks a constant over kT/h, about 10¹³ s⁻¹, where this theory fails and no spread is given. A reaction's rate is how fast an unreacted site is converted for good, if that were its only reaction. A product can fall back until its by-product leaves, or until a further step uses it up, which is assumed to take a second. Only the time that a site spends unreacted is counted, so a rate can exceed that step's. A reaction with no barrier, whose product lies below the bound molecule, is taken straight from the gas, with no wait as that molecule, so its rate is an upper limit. A layer's group that leaves as a molecule counts as lost only once it's in the gas. An H atom that splits off an arriving molecule on a metal is assumed not to return. The rate includes the wait for a molecule, so it can't exceed the collisions, and methods that all reach that limit may still differ on the barrier. Tunnelling, other conformers and a weakly bound molecule's free gliding are left out, so the spread isn't the whole error. These are single steps on an ideal face, and not rates of growth.", "celsius": [250, 400, 550], "pressures_Pa": {"inhibitor": 100, "co-reactant": 100}}, "surfaces": {"Mo(110)": {"is": "bare Mo(110)", "work_function_eV": {"r²SCAN+rVV10": 4.74}}, "Al₂O₃": {"is": "amorphous Al₂O₃ with 7.2 OH per nm²", "note": "This is one patch of 1.1 nm² of one glass, whose sites differ from each other and from other patches'.", "slab's_band_edges_from_the_vacuum_eV": {"r²SCAN+rVV10": {"highest_filled": -6.72, "lowest_empty": -2.14}, "HSE06-D3(BJ)": {"highest_filled": -7.6, "lowest_empty": -1.92}}}}, "precursor_on_the_clean_surfaces": {"Mo(110)": {"cell": "1.12 nm², 64 atoms before the gas, 3×3 k-points and 570 eV", "whole_molecule": {"held_by": "4 bonds between its F and the face's Mo and 2 bonds between its Mo and the face's Mo", "shortest_distances_Å": {"its F to the face's Mo": 2.07, "its Mo to the face's Mo": 3.21}, "its_most_stretched_bond": "Mo–F, by 13%", "bader_charge_of_the_bound_molecule_e": -1.64, "binding_energy_eV": {"r²SCAN+rVV10": -3.39, "rev-vdW-DF2": -2.59, "optB88-vdW": -2.79, "spread": "0.80 eV (24%)"}, "vibrations": "calculated", "desorption": {"log10_prefactor_per_second_at_400_C": 15.7, "log10_rate_constant_per_second": {"r²SCAN+rVV10": [-15.9, -8.8, -4.3], "rev-vdW-DF2": [-8.1, -2.8, 0.6], "optB88-vdW": [-4.3, -0.7]}}}, "fastest_reaction_by_r²SCAN+rVV10_at_400_C": {"equation": "MoF₆ → MoF₄* + F* + F*", "doubts": ["Some of these results are doubtful; see the notes after them."], "sort": "a reaction in which its Mo–F bond parts", "bader_charge_of_the_gas's_atoms_at_its_end_e": -3.02, "reaction_energy_eV": {"r²SCAN+rVV10": -6.16, "rev-vdW-DF2": -5.26, "optB88-vdW": -5.4, "spread": "0.90 eV (15%)"}, "vibrations": "calculated", "notes_on_the_results": {"doubts": ["No barrier was found on the path to its product, so its rate is an upper limit.", "Its reaction energy is that of a lower form of the product, to which no way was calculated."]}}, "other_reactions": [{"equation": "MoF₆ → MoF₄* + F* + F*, in which further bonds part too", "doubts": ["Some of these results are doubtful; see the notes after them."], "r²SCAN+rVV10": {"reaction_energy_eV": -6.08}, "notes_on_the_results": {"doubts": ["Bonds other than its own changed too, and the energies include that.", "Its reaction energy is that of a lower form of the product, to which no way was calculated."]}}]}}, "inhibitor_on_the_clean_surfaces": {"Mo(110)": {"cell": "1.12 nm², 64 atoms before the gas, 3×3 k-points and 540 eV", "whole_molecule": {"held_by": "2 bonds between its O and the face's Mo", "shortest_distances_Å": {"its O to the face's Mo": 2.25}, "its_most_stretched_bond": "P–O, by 4%", "bader_charge_of_the_bound_molecule_e": -0.18, "binding_energy_eV": {"r²SCAN+rVV10": -2.02, "rev-vdW-DF2": -1.75, "optB88-vdW": -1.84, "spread": "0.27 eV (13%)"}, "vibrations": "calculated", "desorption": {"log10_prefactor_per_second_at_400_C": 18.7, "log10_rate_constant_per_second": {"r²SCAN+rVV10": [-0.3, 3.9, 6.6], "rev-vdW-DF2": [2.2, 5.9, 8.2], "optB88-vdW": [1.3, 7.7]}}}, "fastest_reaction_by_r²SCAN+rVV10_at_400_C": {"equation": "BuPO₃H₂ → O₂P(OH)Bu* + H*, by O–H scission", "doubts": ["Some of these results are doubtful; see the notes after them."], "sort": "scission of its O–H bond", "lengths_at_its_top_Å": {"O–H, parting": 1.22}, "bader_charge_of_the_gas's_atoms_at_its_end_e": -1.27, "reaction_energy_eV": {"r²SCAN+rVV10": -3.9, "rev-vdW-DF2": -3.47, "optB88-vdW": -3.57, "spread": "0.43 eV (11%)"}, "vibrations": "calculated", "log10_prefactor_per_second_at_400_C": 12.9, "notes_on_the_results": {"doubts": ["Its reaction energy is that of a lower form of the product, to which no way was calculated."]}}, "other_reactions": [{"equation": "BuPO₃H₂ → C₄H₁₀O₃P* + H*, by C–H scission", "doubts": ["Some of these results are doubtful; see the notes after them."], "r²SCAN+rVV10": {"reaction_energy_eV": -2.58}, "notes_on_the_results": {"doubts": ["Its reaction energy is that of a lower form of the product, to which no way was calculated."]}}, {"equation": "BuPO₃H₂ → PC₄H₁₁O₂* + O*", "doubts": ["Some of these results are doubtful; see the notes after them."], "r²SCAN+rVV10": {"reaction_energy_eV": -3.51}, "notes_on_the_results": {"doubts": ["Its reaction energy is that of a lower form of the product, to which no way was calculated."]}}]}, "Al₂O₃": {"whole_molecule": {"held_by": "1 bond between its O and the face's Al, 2 hydrogen bonds between its H and the face's O and 1 hydrogen bond between its O and the face's H", "shortest_distances_Å": {"its O to the face's Al": 1.85, "its H to the face's O": 1.35, "its O to the face's H": 1.85}, "its_most_stretched_bond": "O–H, by 15%", "bader_charge_of_the_bound_molecule_e": -0.11, "binding_energy_eV": {"r²SCAN+rVV10": -2.61, "rev-vdW-DF2": -2.4, "optB88-vdW": -2.61, "HSE06-D3(BJ)": -2.58}, "vibrations": "calculated", "desorption": {"log10_prefactor_per_second_at_400_C": 22.0, "log10_rate_constant_per_second": {"r²SCAN+rVV10": [-2.8, 2.8, 6.3], "rev-vdW-DF2": [-0.7, 4.4, 7.6], "optB88-vdW": [-2.8, 2.8, 6.2], "HSE06-D3(BJ)": [-2.5, 3.0, 6.4], "ωB97M-V": [-2.1, 3.3, 6.7], "spread": [2.1, 1.6, 1.4]}}}, "fastest_reaction_by_r²SCAN+rVV10_at_400_C": {"equation": "OH* + BuPO₃H₂ → O₂P(OH)Bu* + H₂O (one of its paths)", "doubts": ["Some of these results are doubtful; see the notes after them."], "sort": "condensation of its O–H with the face's O–H group", "lengths_at_its_top_Å": {"O–H, parting": 1.71, "H–O, forming": 1.0, "Al–O, forming": 2.42}, "reaction_energy_with_the_by_product_in_the_gas_eV": {"r²SCAN+rVV10": -1.39, "rev-vdW-DF2": -1.21, "optB88-vdW": -1.38, "HSE06-D3(BJ)": -1.47, "ωB97M-V": -1.46, "spread": "0.26 eV (19%)"}, "the_same_with_the_product_settled_to_a_lower_form_which_the_rates_do_not_use_eV": {"r²SCAN+rVV10": -1.75, "rev-vdW-DF2": -1.56, "optB88-vdW": -1.75, "HSE06-D3(BJ)": -1.79, "ωB97M-V": -1.86, "spread": "0.30 eV (17%)"}, "desorption_barrier_of_the_by_product_eV": {"r²SCAN+rVV10": 1.06, "rev-vdW-DF2": 0.96, "optB88-vdW": 1.01, "HSE06-D3(BJ)": 0.94, "ωB97M-V": 1.0, "spread": "0.12 eV (11%)"}, "vibrations": "calculated", "log10_prefactor_per_second_at_400_C": 13.7, "notes_on_the_results": {"doubts": ["On its path the molecule comes near its periodic image, so the values include that contact."]}}, "other_reactions": [{"equation": "BuPO₃H₂ → O₂P(OH)Bu* + H*, by O–H scission", "doubts": ["Some of these results are doubtful; see the notes after them."], "notes_on_the_results": {"doubts": ["At 400 °C its product mostly falls back.", "Its reaction energy is that of a lower form of the product, to which no way was calculated."]}}, {"equation": "OH* + BuPO₃H₂ → O₂P(OH)Bu* + H₂O (one of its paths)", "doubts": ["Some of these results are doubtful; see the notes after them."], "r²SCAN+rVV10": {"reaction_energy_with_the_by_product_in_the_gas_eV": -0.49, "the_same_with_the_product_settled_to_a_lower_form_which_the_rates_do_not_use_eV": -1.19}, "notes_on_the_results": {"doubts": ["No barrier was found.", "Its rate has the by-product leave before the product takes its settled form, which has more bonds to the face. If the two go together, the reaction may last more readily than its rate says, by up to 6.3 decades in r²SCAN+rVV10 at 250 °C."]}}]}}, "inhibitor_layers": {"Mo(110)": {"form": "a layer of PC₄H₁₀O₃ from BuPO₃H₂, held by O–Mo bonds (BuPO₃H₂ → PC₄H₁₀O₃* + ½ H₂)", "doubts": ["Some of these results are doubtful; see the notes after them."], "height_Å": 8.9, "bonds_to_the_face": {"O–Mo": {"for_each_molecule": 2.8, "mean_Å": 2.26}}, "share_of_the_face_hidden_from_above": 1.0, "widest_opening_from_above_Å": 0.0, "widest_opening_with_one_missing_Å": 0.2, "energy_of_adding_the_first_eV": {"r²SCAN+rVV10": -3.11, "rev-vdW-DF2": -2.81, "optB88-vdW": -2.94, "spread": "0.30 eV (10%)"}, "loss_by_heat": {"equation": "2 PC₄H₁₀O₃* → PC₄H₁₀O₂* + PC₄H₉O₃* + HO*", "doubts": ["An acid's layer on a metal may also decompose by C–H scission, which wasn't searched, and so may go far sooner than this.", "Some of these results are doubtful; see the notes after them."], "reaction_energy_eV": {"r²SCAN+rVV10": 0.24, "rev-vdW-DF2": 0.19, "optB88-vdW": 0.3, "spread": "0.11 eV (46%)"}, "vibrations": "calculated and estimated", "log10_rate_of_crossing_its_top_per_molecule_per_second": {"r²SCAN+rVV10": [-1.7, 1.7, 3.8], "rev-vdW-DF2": [-0.3, 2.8, 4.7], "optB88-vdW": [-2.1, 1.4, 3.6], "spread": [1.8, 1.4, 1.1]}, "notes_on_the_results": {"doubts": ["By r²SCAN+rVV10 at 400 °C its product mostly falls back, so its rate of crossing is an upper limit on its decomposing by this path.", "In 2 PC₄H₁₀O₃* → PC₄H₁₀O₂* + PC₄H₉O₃* + HO* nothing was followed to the gas. Its products lie where the path ended, which may be far above their lowest places. So the molecule may decompose nearly as fast as it crosses that top.", "No result was reached for P–C scission, which might be fast."]}}, "loss_by_H₂": {"equation": "C₄H₁₀O₃P* + H₂ → BuPO₃H₂ + H*", "doubts": ["Some of these results are doubtful; see the notes after them."], "reaction_energy_with_the_by_product_in_the_gas_eV": {"r²SCAN+rVV10": 1.15, "rev-vdW-DF2": 0.74, "optB88-vdW": 1.12, "spread": "0.41 eV (36%)"}, "vibrations": "calculated", "log10_rate_per_molecule_per_second": {"r²SCAN+rVV10": [-6.6, -4.2, -2.8], "rev-vdW-DF2": [-7.2, -4.7, -3.2], "optB88-vdW": [-8.3, -5.5, -3.8], "spread": [1.7, 1.3, 1.0]}, "notes_on_the_results": {"doubts": ["Another proposed path, which might be lower, came to nothing in DFT.", "A stretch of its way has no located saddle, and a higher one may lie there.", "This is of H₂'s binding. No bound state of the whole molecule was found.", "The layer is crowded, in that its weakest molecule gains 1.9 eV less than a lone one in r²SCAN+rVV10. Any one molecule's loss can relieve that, so a fast loss may only thin the layer."]}}, "notes_on_the_results": {"doubts": ["The program warned of the cell with 10 molecules (density in vacuum)."]}}}, "precursor_on_a_full_layer": {"Mo(110)": {"note": "These take the layer as given, though r²SCAN+rVV10 doesn't show it to stay at 400 or 550 °C.", "doubts": ["Some of these results are doubtful; see the notes after them."], "whole_molecule": {"held_by": "the charge that it has traded with the surface, with no bond or hydrogen bond, going by distances", "shortest_distances_Å": {"its F to an inhibitor's H": 2.25}, "height_of_its_Mo_above_the_undisturbed_layer's_highest_heavy_atom_Å": 2.7, "bader_charge_of_the_bound_molecule_e": -0.68, "binding_energy_eV": {"r²SCAN+rVV10": -1.52, "rev-vdW-DF2": -1.3, "optB88-vdW": -1.47, "spread": "0.22 eV (14%)"}, "vibrations": "estimated", "desorption": {"log10_prefactor_per_second_at_400_C": 15.3, "log10_rate_constant_per_second": {"r²SCAN+rVV10": [2.1, 5.0, 6.9], "rev-vdW-DF2": [4.2, 6.7, 8.2], "optB88-vdW": [2.5, 5.4, 7.2], "spread": [2.1, 1.7, 1.3]}}}, "notes_on_the_results": {"doubts": ["The bound precursor is partly or wholly an ion, with no bond to the face or the layer. Such ions repel, so this binding holds only for about one to a cell, and doesn't show that they would fill the sites. No hybrid checked that transfer of charge, which semilocal functionals tend to overstate."]}}, "Al₂O₃": {"note": "These take the layer as given, though r²SCAN+rVV10 doesn't show it to stay at 250 or 400 or 550 °C.", "whole_molecule": {"held_by": "no bond or hydrogen bond, going by distances", "shortest_distances_Å": {"its F to an inhibitor's H": 2.56}, "height_of_its_Mo_above_the_undisturbed_layer's_highest_heavy_atom_Å": -0.4, "bader_charge_of_the_bound_molecule_e": -0.05, "binding_energy_eV": {"r²SCAN+rVV10": -0.39, "rev-vdW-DF2": -0.3, "optB88-vdW": -0.49, "HSE06-D3(BJ)": -0.37, "spread": "0.19 eV (49%)"}, "vibrations": "estimated", "desorption": {"log10_rate_constant_per_second": {"r²SCAN+rVV10": [12.9, "at once", "at once"], "rev-vdW-DF2": ["at once", "at once", "at once"], "optB88-vdW": [12.0, 12.7, 13.2], "HSE06-D3(BJ)": ["at once", "at once", "at once"]}}}, "fastest_reaction_by_r²SCAN+rVV10_at_400_C": {"equation": "[C₄H₉O₃P]H* + MoF₆ → [C₄H₉O₃P]MoF₅* + HF, where the inhibitor's group is in square brackets", "doubts": ["Some of these results are doubtful; see the notes after them."], "sort": "an attack at the inhibitor's own O–H", "lengths_at_its_top_Å": {"O–H, parting": 1.25, "H–F, forming": 1.12, "Mo–O, forming": 2.07}, "reaction_energy_with_the_by_product_in_the_gas_eV": {"r²SCAN+rVV10": 0.46, "rev-vdW-DF2": 0.62, "optB88-vdW": 0.38, "HSE06-D3(BJ)": 0.51, "spread": "0.24 eV (52%)"}, "desorption_barrier_of_the_by_product_eV": {"r²SCAN+rVV10": 0.18, "rev-vdW-DF2": -0.07, "optB88-vdW": -0.04, "HSE06-D3(BJ)": -0.14, "spread": "0.32 eV (178%)"}, "vibrations": "calculated and estimated", "log10_prefactor_per_second_at_400_C": 11.1, "notes_on_the_results": {"doubts": ["The search met a form of the layer that lies 0.35 eV below the one that it was given, and its energies count from that.", "Other bonds changed too, or an inhibitor was pushed up, and the energies include that."]}}, "notes_on_the_results": {"doubts": ["The search met a form of the layer that lies 0.35 eV below the one that it was given, and its energies count from that."]}}}, "precursor_on_a_layer_with_one_molecule_missing": {"Mo(110)": {"note": "These take the layer as given, though r²SCAN+rVV10 doesn't show it to stay at 400 or 550 °C.", "doubts": ["Some of these results are doubtful; see the notes after them."], "not_searched": ["The products of scission of its Mo–F bond didn't keep their bonds as DFT relaxed them."], "whole_molecule": {"held_by": "the charge that it has traded with the surface, with no bond or hydrogen bond, going by distances", "shortest_distances_Å": {"its Mo to an inhibitor's H": 2.9}, "height_of_its_Mo_above_the_undisturbed_layer's_highest_heavy_atom_Å": 1.0, "bader_charge_of_the_bound_molecule_e": -0.9, "binding_energy_eV": {"r²SCAN+rVV10": -2.15, "rev-vdW-DF2": -1.74, "optB88-vdW": -2.0, "spread": "0.41 eV (19%)"}, "vibrations": "estimated", "desorption": {"log10_prefactor_per_second_at_400_C": 15.3, "log10_rate_constant_per_second": {"r²SCAN+rVV10": [-4.0, 0.3, 3.1], "rev-vdW-DF2": [-0.1, 3.4, 5.5], "optB88-vdW": [-2.5, 1.5, 4.0], "spread": [3.9, 3.1, 2.4]}}}, "note_on_the_rates": "They take the molecule to wait as the bound ion, whose coverage isn't known. An empty site's rate, which is an upper limit, has a log10 of 4.1 at 400 °C in r²SCAN+rVV10.", "notes_on_the_results": {"doubts": ["The bound precursor is partly or wholly an ion, with no bond to the face or the layer. Such ions repel, so this binding holds only for about one to a cell, and doesn't show that they would fill the sites. No hybrid checked that transfer of charge, which semilocal functionals tend to overstate.", "The search met a form of the layer that lies 0.32 eV below the one that it was given, and its energies count from that."]}}, "Al₂O₃": {"note": "These take the layer as given, though r²SCAN+rVV10 doesn't show it to stay at 250 or 400 or 550 °C.", "doubts": ["Some of these results are doubtful; see the notes after them."], "whole_molecule": {"held_by": "no bond or hydrogen bond, going by distances", "shortest_distances_Å": {"its F to an inhibitor's H": 2.23}, "height_of_its_Mo_above_the_undisturbed_layer's_highest_heavy_atom_Å": -2.2, "bader_charge_of_the_bound_molecule_e": -0.08, "binding_energy_eV": {"r²SCAN+rVV10": -0.97, "rev-vdW-DF2": -0.64, "optB88-vdW": -0.89, "HSE06-D3(BJ)": -0.9, "spread": "0.33 eV (34%)"}, "vibrations": "estimated", "desorption": {"log10_prefactor_per_second_at_400_C": 15.3, "log10_rate_constant_per_second": {"r²SCAN+rVV10": [7.3, 9.1, 10.2], "rev-vdW-DF2": [10.5, 11.6, 12.3], "optB88-vdW": [8.1, 9.8, 10.8], "HSE06-D3(BJ)": [8.0, 9.7, 10.7], "spread": [3.2, 2.5, 2.1]}}}, "other_reactions": [{"equation": "MoF₆ → MoF₅* + F*", "doubts": ["Its way in between the inhibitors wasn't followed all the way from the gas, and may have a higher point.", "Some of these results are doubtful; see the notes after them."], "r²SCAN+rVV10": {"reaction_energy_eV": -1.37}, "notes_on_the_results": {"doubts": ["At 400 °C its product mostly falls back.", "Its saddle wasn't followed down to the reactants and the products.", "The search met a form of the layer that lies 0.43 eV below the one that it was given, and its energies count from that.", "Other bonds changed too, or an inhibitor was pushed up, and the energies include that."]}}, {"equation": "O–H* + MoF₆ → O–MoF₅* + HF", "r²SCAN+rVV10": {"reaction_energy_with_the_by_product_in_the_gas_eV": -0.49}}], "notes_on_the_results": {"doubts": ["A proton of the surface has already moved in the bound state, from which no path was searched, so a barrier from it is an upper limit, and a rate that waits on it a lower one.", "The search met a form of the layer that lies 0.43 eV below the one that it was given, and its energies count from that.", "Other bonds changed too, or an inhibitor was pushed up, and the energies include that."]}}}, "comparison": {"about": "These are calculated steps on ideal slabs, and no forecast of whether or where a film grows, even where the methods agree. A rule that we built on such steps called 22 of 50 published cases of selective deposition rightly (44%), where always saying “no selectivity” gets 25. What follows comes from the same states as the rates above. The precursor's uptake is how often an empty site gains it for at least a second. Where the bound molecule stays that long, every collision is assumed to count, less any that a calculated saddle before that state turns back. Otherwise it's the collisions times the chance of its likeliest reaction that leaves its central atom there. It has a range where a product can fall back or carry that atom off, or where the whole molecule, if it ignored its neighbours, would fill most sites but leaves within a second, as the further step that uses that state up takes a second or no time. Where r²SCAN+rVV10 has a by-product leave within that second, its calculated exit is the further step, and gives no range. By our own criterion the inhibitor stays where a lone molecule takes the layer's form within 100 s at 100 Pa, and then can't return to the gas within a second. A form that loses an H to a metal, or an acidic one to a bare metallic nitride's N or a metal's adsorbed O (whose hop to the metal is assumed), stays instead unless it's over 0.2 eV uphill in free energy, with that H adsorbed or gone as H₂ at 0.1 Pa, and always where we lack the H's energy. The layer is then taken to be complete, unless heat removes one of its molecules, or takes one over the top of a scission on a metal (other than a β hydrogen's), within a second, which may only thin it, and the precursor then has no rate. Nor has it where a form that wouldn't last crosses such a top, or loses one of two fragments other than H, sooner than it returns to the gas. Otherwise, where no form stays the surface is taken to be clean, though a few molecules may still break there, and where only another form does, whose layer wasn't calculated, the precursor has no rate. A layer is full by our own cut-off on what a further molecule gains, and a missing molecule's site is as it was before the inhibitor came. Further bonds, cross-links and reactions of a molecule's leftover ligands are left out, and only a few sorts of loss were searched. A form that has given off a by-product is assumed not to return, though on a hydroxylated oxide it might, by taking a neighbouring OH's proton.", "the_inhibitor's_fate": {"Mo(110)": {"note": "These leave out a possible way of decomposing, which wasn't searched.", "r²SCAN+rVV10": ["stays", "thins or decomposes", "thins or decomposes"], "rev-vdW-DF2": ["stays but may not fill its layer", "thins or decomposes", "thins or decomposes"], "optB88-vdW": ["stays", "thins or decomposes", "thins or decomposes"]}, "Al₂O₃": {"r²SCAN+rVV10": ["thins or decomposes", "thins or decomposes", "thins or decomposes"], "rev-vdW-DF2": ["thins or decomposes", "thins or decomposes", "thins or decomposes"], "optB88-vdW": ["thins or decomposes", "thins or decomposes", "thins or decomposes"], "HSE06-D3(BJ)": ["thins or decomposes", "thins or decomposes", "thins or decomposes"], "ωB97M-V": ["thins or decomposes", "thins or decomposes", "thins or decomposes"]}}, "log10_of_the_precursor's_uptake_on_Mo(110)_over_that_on_Al₂O₃": {"without the inhibitor": {"r²SCAN+rVV10": [0.0, 0.0, 0.3], "rev-vdW-DF2": [1.1, 2.0, 2.7], "optB88-vdW": [0.1, 0.7, 1.5], "spread": [1.1, 2.0, 2.4]}}, "at_400_C": {"the inhibitor": "By r²SCAN+rVV10, on Mo(110) the inhibitor thins or decomposes, and on Al₂O₃ it thins or decomposes. On Mo(110) heat breaks up a better-held molecule of the layer in very roughly 10^-2 s (2 PC₄H₁₀O₃* → PC₄H₁₀O₂* + PC₄H₉O₃* + HO*, +0.2 eV), though its fragments may rejoin. What that leaves can differ from the calculated gap. On Al₂O₃ heat removes a better-held molecule of the layer in very roughly 10^-7 s (BuPO₃H₂* → BuPO₃H₂, +1.9 eV). What that leaves can differ from the calculated gap.", "without the inhibitor": "By r²SCAN+rVV10, on Mo(110) the precursor binds by 3.4 eV and stays, and is assumed to be taken up at every collision, which is an upper limit, as any barrier on its way in is left out. On Al₂O₃ the precursor is taken up by reacting (MoF₆ → MoF₅* + F*, with one of the face's O pulled off it and onto the Mo in the product's settled form, so that the unit has no bond to the face), at very roughly 10^4 s⁻¹. On Al₂O₃ the top is approximate, so the rate is rough. On Al₂O₃ part of that reaction's way has no calculated top, so the rate may be too high. Its calculated uptake is within tenfold on the two by r²SCAN+rVV10 and optB88-vdW, but at least tenfold faster on Mo(110) by rev-vdW-DF2. It's over 1 s⁻¹ on both by all 3 methods."}}}